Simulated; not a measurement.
{"formula": "CaCu2F8", "space_group": "I422", "property": "relaxed structure and formation energy", "method": {"name": "r²SCAN", "program": "dft", "known_error": "On oxides and halides in our tests, it missed measured formation enthalpies by 0.07 eV per atom and volumes by 1% on average. Its competing phases and elements may have used any of our builds. Put on one zero, their energies agreed within 0.13 meV per atom in nine of ten, but about one magnetic run in fifty ended in another state."}, "notes": ["The hull is built from a list of measured and predicted phases of these elements, in the same method. Most of those were relaxed by a learned potential and then loosely by DFT, which in a few left the potential's cell as it was.", "In our tests the cohesive energies of 22 transition metals missed by 0.4 eV per atom on average, and a compound carries its elements' errors in proportion.", "The formation energy is relative to fcc Ca, fcc Cu and F₂ molecules.", "Our list of phases has no other structure of this formula, so none was compared.", "The relaxed crystal is itself among the listed phases, one from the Materials Project.", "In our tests on oxides and fluorides of Cu or Ag that is beyond divalent, the gap in r²SCAN was typically 45 to 65% narrower than HSE06's, which may itself be too wide."], "caution": "Some of these results are doubtful; see the notes after them.", "values": {"formation_energy_eV_per_atom": -2.292, "energy_above_hull_meV_per_atom": 75, "cohesive_energy_eV_per_atom": 3.83, "band_gap_eV": 1.76, "gap_is_direct": false, "least_direct_gap_eV": 1.9, "density_g_per_cm3": 3.66, "volume_Å3_per_atom": 13.18, "magnetic_order": "none", "dimensions_of_bonding": 3, "is_polar": false, "nearest_neighbours_Å": {"Cu–F": 1.75, "Ca–F": 2.35}, "neighbours": {"Ca": "8 F at 2.35 Å [CaF₈ square antiprism]", "Cu": "4 F at 1.75 Å [CuF₄ square]", "F": "1 Cu at 1.75 Å and 1 Ca at 2.35 Å"}, "shortest_distances_of_other_pairs_Å": {"Ca–Cu": 3.69, "Cu–Cu": 3.77}, "lowest_mixture_of_other_formulas": [{"formula": "CuF3", "space_group": "R-3c", "share_of_atoms": 0.727, "formation_energy_eV_per_atom": -1.662, "structure_is_from": "our own calculations"}, {"formula": "CaF2", "space_group": "Fm-3m", "share_of_atoms": 0.273, "formation_energy_eV_per_atom": -4.245, "structure_is_from": "the Materials Project"}], "energy_above_that_mixture_meV_per_atom": 75}, "structure": {"cell": {"a": 5.328, "c": 10.213}, "sites": [["Ca", "2a", 0, 0, 0], ["Cu", "4d", 0, 0.5, 0.25], ["F", "16k", 0.1607, 0.327, 0.8698]], "relaxed_in": "r²SCAN", "before_relaxation": {"source": "a calculated one from the Alexandria database", "space_group": "I222", "cell": {"a": 5.291, "b": 5.511, "c": 10.395}, "sites": [["Ca", "2a", 0, 0, 0], ["Cu", "4j", 0, 0.5, 0.2406], ["F", "8k", 0.1676, 0.3323, 0.8789], ["F", "8k", 0.1811, 0.3456, 0.6391]]}}, "notes_on_the_results": {"notes": ["A learned potential took the relaxation's first steps, and DFT finished it. Its relaxation looked for no distortion of lower symmetry, except any that an order of spins or orbitals brings. A separate calculation of its harmonic phonons, in the same method, gave an imaginary mode. That may mean that the crystal would distort at 0 K. These values are for the structure as given.", "The crystal's relaxation began in space group I222 with 11 atoms in the primitive cell, and ended within 0.03 Å of the higher symmetry of space group I422.", "Through its 8 F, Ca shares corners with 8 Cu. Through its 4 F, Cu shares corners with 4 Ca.", "No moments survive from a start with parallel spins.", "The band gap is indirect, from the zone-boundary point k = (0, 0, 1) to the zone-boundary point k = (0.5, 0.5, 0). The least direct gap lies at the zone-boundary point k = (0.5, 0.5, 0). Here k is in the reciprocal axes of the conventional cell."]}, "run_times": {"relaxation_and_ground_state": ["The learned potential PET-MAD, first guess at the structure, which DFT may not use (11 atoms): 13 s on 4 vCPUs (AMD EPYC).", "r²SCAN single point (11 atoms, 72 k-points, spin-polarised): 17 s on 4 vCPUs (AMD EPYC).", "r²SCAN relaxation (11 atoms, 72 k-points, 12 steps): 41 s on 4 vCPUs (AMD EPYC).", "r²SCAN relaxation (11 atoms, 245 k-points, 2 steps): 11 s on 16 vCPUs (AMD EPYC).", "r²SCAN single point with band energies, 3 runs (11 atoms, 72 k-points): from 9 s (bands at 24 k-points) to 20 s (bands at 92 k-points) on 4 vCPUs (AMD EPYC), summing to 41 s.", "Together these used 10 vCPU-minutes."]}}